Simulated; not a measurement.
{"formula": "HfSn2F8", "space_group": "C2/m", "property": "Seebeck coefficient against doping and temperature", "of": {"carriers": "holes"}, "method": {"name": "Boltzmann equation at a constant relaxation time, on HSE06's bands with spin–orbit coupling, as our own script fitted them to its levels and r²SCAN's", "program": "The DFT code and BoltzTraP2 26.3.1", "known_error": "In our only tests with gaps over 1 eV in r²SCAN, on three oxides and TiCoSb, whose gaps reach 2.2 eV, it fell short of all 14 measured coefficients, typically by a third."}, "notes": ["BoltzTraP2 interpolated the bands from 469 k-points that symmetry leaves distinct, and misses further points near the edges by about 1 meV.", "Each mass is that of one parabolic band with as many holes and the same conductivity or Seebeck coefficient.", "The values without an axis are for grains of all orientations side by side. In so low a symmetry the axes are the conductivity's principal ones, which are found anew at each doping and temperature.", "While one sign of carrier conducts, the coefficient depends on how the relaxation time changes with energy, and not on its length. The second set of values has scattering in proportion to the density of states, which in doped crystals missed measurements by more, nearly always falling short, and sometimes had the wrong sign.", "Doping only moves the Fermi level in the static crystal's bands, which is crude at 10²¹ per cm³. Phonon drag and polarons are left out, and whether the crystal can be so doped or so heated isn't calculated.", "The remaining notes are on the crystal's structure and ground state.", "The gap of a halide in r²SCAN+rVV10 is typically 25 to 35% too narrow, by our tests."], "caution": "Some of these results are doubtful; see the notes after them.", "structure": {"cell": {"a": 9.391, "b": 7.44, "c": 5.437, "beta": 105.53}, "sites": [["Hf", "2a", 0, 0, 0], ["Sn", "4i", 0.3624, 0, 0.6987], ["F", "4i", 0.1253, 0, 0.7538], ["F", "4i", 0.3922, 0, 0.0929], ["F", "8j", 0.126, 0.1922, 0.2092]], "relaxed_in": "r²SCAN+rVV10", "starting_structure": "a calculated one from the Alexandria database"}, "values": {"net_doping_per_cm3": [1e+18, 1e+19, 1e+20, 1e+21], "seebeck_coefficient_microvolt_per_K": {"300 K": [578, 381, 194, 78], "600 K": [690, 492, 299, 137], "900 K": [748, 550, 354, 169]}, "seebeck_coefficient_with_scattering_by_density_of_states_microvolt_per_K": {"300 K": [518, 321, 136, 13], "600 K": [610, 412, 218, 57], "900 K": [674, 476, 280, 106]}, "seebeck_coefficient_by_axis_microvolt_per_K": {"best conducting": {"300 K": [570, 372, 184, 62], "600 K": [673, 475, 282, 150], "900 K": [746, 549, 356, 204]}, "second": {"300 K": [574, 377, 189, 61], "600 K": [668, 470, 275, 156], "900 K": [715, 517, 320, 157]}, "third": {"300 K": [616, 418, 234, 122], "600 K": [755, 557, 362, 101], "900 K": [785, 586, 385, 130]}}, "conductivity_over_relaxation_time_1e18_per_ohm_m_s": {"300 K": [0.015, 0.15, 1.5, 11], "600 K": [0.012, 0.12, 1.2, 9.8], "900 K": [0.0096, 0.096, 0.94, 8.1]}, "conductivity_over_relaxation_time_by_axis_1e18_per_ohm_m_s": {"best conducting": {"300 K": [0.021, 0.21, 2.0, 12], "600 K": [0.015, 0.15, 1.4, 11], "900 K": [0.011, 0.11, 1.1, 10]}, "second": {"300 K": [0.018, 0.18, 1.7, 12], "600 K": [0.013, 0.13, 1.3, 9.3], "900 K": [0.009, 0.09, 0.87, 7.7]}, "third": {"300 K": [0.0069, 0.069, 0.72, 9.4], "600 K": [0.0085, 0.085, 0.86, 9.1], "900 K": [0.0086, 0.086, 0.86, 6.7]}}, "fermi_level_below_the_valence_band_top_eV": {"300 K": [-0.11, -0.05, 0.02, 0.15], "600 K": [-0.29, -0.17, -0.04, 0.12], "900 K": [-0.49, -0.31, -0.13, 0.07]}, "conductivity_mass_in_electron_masses": {"300 K": [1.8, 1.8, 1.9, 2.5], "600 K": [2.3, 2.3, 2.4, 2.9], "900 K": [2.9, 2.9, 3.0, 3.5]}, "seebeck_mass_in_electron_masses": {"300 K": [1.9, 1.9, 2.0, 2.7], "600 K": [2.3, 2.3, 2.3, 2.7], "900 K": [2.4, 2.4, 2.4, 2.4]}, "highest_power_factor_over_relaxation_time_1e10_W_per_m_K2_s": {"300 K": 6.9, "600 K": 18, "900 K": 23}, "doping_at_that_power_factor_per_cm3": {"300 K": 1e+21, "600 K": 9e+20, "900 K": 9e+20}, "seebeck_coefficient_at_that_power_factor_microvolt_per_K": {"300 K": 78, "600 K": 141, "900 K": 175}, "with_a_coefficient_of_at_least_100_microvolt_per_K": {"highest_power_factor_over_relaxation_time_1e10_W_per_m_K2_s": {"300 K": 6.3}, "doping_at_that_power_factor_per_cm3": {"300 K": 5e+20}, "seebeck_coefficient_at_that_power_factor_microvolt_per_K": {"300 K": 101}}, "gap_of_these_bands_eV": 5.02}, "ground_state": {"method": "r²SCAN+rVV10", "program": "dft", "energy_above_hull_meV_per_atom": 45, "magnetic_order": "none"}, "notes_on_the_results": {"notes": ["The bands are r²SCAN's, corrected by a fit to HSE06's own levels at 40 k-points. Near the edges the fit misses a point that is left out of it by about 3 meV, on average.", "The bands have a gap of 5.02 eV, against a gap of 4.34 eV in r²SCAN with spin–orbit coupling.", "Within 0.3 eV of their top, the valence bands have maxima at Γ (one valley).", "The highest power factor is sought among the dopings of 10¹⁷ to 10²¹ per cm³ that give the coefficient the carriers' own sign, and leave the Fermi level within 0.5 eV of the gap. At 300 K it is still rising at one of those limits. At 300 K its coefficient is under 100 μV/K in size, so the carriers' own conduction of heat would leave a poor thermoelectric."]}, "run_times": {"this_property": ["r²SCAN single point, 2 runs (11 atoms): 5 s (48 k-points) and 26 s (243 k-points) on 4 vCPUs (AMD EPYC).", "r²SCAN single point with band energies, 3 runs (11 atoms, 48 k-points): from 7 s (bands at 30 k-points) to 12 s (bands at 42 k-points) on 4 vCPUs, summing to 30 s.", "r²SCAN+SOC single point with band energies, 8 runs (11 atoms, 48 k-points): from 7 s (bands at 23 k-points) to 26 s (bands at 109 k-points) on 16 vCPUs (AMD EPYC), summing to 2.2 min.", "Gaussian-process model of a hybrid's correction to the bands, 3 runs: 1 to 2 s each on 4 vCPUs, summing to 5 s.", "HSE06+SOC single point with band energies, 2 runs (11 atoms, 3×3×3 k-mesh, light settings): 74 s (bands at 12 k-points) and 75 s (bands at 18 k-points) on 16 vCPUs (AMD EPYC).", "BoltzTraP2, band interpolation and Boltzmann transport (11 atoms, 6 bands, 469 irreducible k-points): 7 s on 4 vCPUs (AMD EPYC).", "BoltzTraP2, band interpolation and search for valleys (11 atoms, 6 bands, 469 irreducible k-points): 5 s on 4 vCPUs (AMD EPYC).", "Together these used 80 vCPU-minutes."]}}